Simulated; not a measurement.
{"formula": "CuMg6ZnO8", "space_group": "P4/mmm", "property": "surface energy and work function", "of": {"face": "(1 0 1)", "terminations": ["Mg2O2, with CuMgO2 at 0.94 Å beneath it as cut", "MgZnO2, with Mg2O2 at 0.94 Å beneath it as cut"]}, "method": {"name": "r²SCAN on a slab", "program": "dft", "known_error": "In our r²SCAN tests on four faces of Fe and Ni, work functions were 0.25 to 1.0 eV too low, and Fe's mean surface energy matched measurement; other magnets' are untested."}, "notes": ["The slab was started in the crystal's magnetic order, and no other was tried at the face.", "The surface stress is rough: in our test on one face of a metal, it went from 0.8 to 1.9 N/m with the mesh and the thickness.", "The moments are sizes, for each element's outermost atoms, however deep those lie. Each is within a sphere whose radius is about 0.4 of its atom's shortest bond, so a change in that bond at the face changes the value by that alone.", "The cut breaks 22.7 Mg–O (2.08 to 2.12 Å), 5.0 Zn–O (2.11 to 2.12 Å) and 2.5 Cu–O (2.11 Å) bonds per nm², for the two new faces together.", "The slab's two sides differ, so its energy and stress are their means, and any pair of numbers is in the order of the terminations.", "The slab is bare and stoichiometric. A learned potential (PET-OMat) chose its cut and starting positions, from which r²SCAN relaxed it, with its middle held. A reconstruction may have been missed, and no other thickness was tried.", "The remaining notes are on the crystal's structure and ground state.", "Without a U, r²SCAN can turn an insulating oxide or halide with moments into a metal.", "r²SCAN can give a metal moments that are too large, or that the real one lacks, and can choose the wrong order."], "caution": "The crystal's structure or ground state is in some doubt; see the notes after the results.", "structure": {"cell": {"a": 4.22, "c": 8.397}, "sites": [["Cu", "1a", 0, 0, 0], ["Mg", "1c", 0.5, 0.5, 0], ["Mg", "1d", 0.5, 0.5, 0.5], ["Mg", "4i", 0, 0.5, 0.248], ["Zn", "1b", 0, 0, 0.5], ["O", "2e", 0, 0.5, 0.5], ["O", "2f", 0, 0.5, 0], ["O", "2g", 0, 0, 0.2481], ["O", "2h", 0.5, 0.5, 0.25]], "relaxed_in": "r²SCAN", "starting_structure": "a calculated one from the Materials Project", "slab": {"atoms": 96, "thickness_A": 11.3, "surface_cell": {"a": 4.22, "b": 18.8, "gamma": 90.0}}}, "values": {"mean_surface_energy_J_per_m2": 1.66, "work_function_eV": [3.56, 3.96], "mean_tensile_surface_stress_averaged_over_directions_N_per_m": 2.1, "outer_atoms_move_out_from_slab_middle_A": [{"Mg": -0.1, "O": -0.02}, {"Mg": -0.06, "O": 0.04, "Zn": -0.06}], "moment_within_spheres_of_topmost_atoms_μB": [{"Cu": 0.55}, {"Cu": 0.63}], "their_moment_within_spheres_in_the_crystal_μB": [{"Cu": 0.63}, {"Cu": 0.63}]}, "ground_state": {"method": "r²SCAN", "program": "dft", "energy_above_hull_meV_per_atom": 30, "magnetic_order": "antiferromagnetic", "kind_of_order_is_decided_in_this_method": false}, "notes_on_the_results": {"notes": ["Another cut of this face gives 1.71 J/m², as the mean of its two sides.", "The remaining notes are on the crystal's structure and ground state.", "Learned potentials relaxed some other structures of this formula and put them higher, and DFT didn't calculate them, so one may still be lower.", "The magnetic order is undecided, since the lowest states are too close to rank with confidence.", "The Cu ions lie on a symmetry axis and, by a rough count from the net moment, may have their d level partly filled, and no run started from a Jahn–Teller distortion that alternates from ion to ion. So r²SCAN could have missed a gap that needs such a distortion, or an order of the orbitals or charges.", "The ground state's Fermi level lies about 1.2 eV below a gap of about 1.1 eV, with 2 holes between them for every 32 atoms."]}, "run_times": {"this_property": ["The learned potential PET-OMat, first guess at the structure, which DFT may not use (32 atoms): 15 s on 4 vCPUs (Intel Xeon).", "The learned potential PET-OMat, screening and relaxations of candidate slabs, 4 runs: from 42 s (at most 96 atoms, 4 faces) to 3.0 min (at most 161 atoms, 5 faces) on 16 vCPUs (Intel Xeon), summing to 5.6 min.", "r²SCAN relaxation in a fixed cell, 5 runs (spin-polarised, cell with vacuum): from 50 s (32 atoms, 81 k-points, 4 steps) to 6.8 min (96 atoms, 18 k-points, 5 steps) on 16 vCPUs (Intel Xeon), summing to 15 min.", "r²SCAN single point, 8 runs (spin-polarised): from 41 s (32 atoms, 676 k-points) to 4.7 min (96 atoms, 39 k-points, cell with vacuum) on 16 vCPUs, summing to 17 min.", "Together these used 10 vCPU-hours.", "These runs were for 5 cuts of its faces together."]}}